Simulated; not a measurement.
{"formula": "Ag6PdF12", "space_group": "R-3", "property": "band gap", "method": {"name": "HSE06, without phonons or spin–orbit coupling", "program": "dft", "known_error": "In our tests HSE06 and r²SCAN disagreed on which magnets are half-metals, as on Co₂MnSi and Co₂FeSi, and we have no test of one spin's gap against measurement."}, "notes": ["HSE06 exaggerates a metal's splitting of the spins, and can make a half-metal of one that really has no such gap, or no moments.", "The calculation keeps the crystal's symmetry, so it could miss a gap that needs orbitals or charges to order, or atoms to pair.", "The remaining notes are on the crystal's structure and ground state.", "Without a U, r²SCAN can turn an insulating oxide or halide with moments into a metal.", "r²SCAN can give a metal moments that are too large, or that the real one lacks, and can choose the wrong order."], "structure": {"cell": {"a": 10.103, "c": 9.454}, "sites": [["Ag", "18f", 0.044, 0.2507, 0.6516], ["Pd", "3a", 0, 0, 0], ["F", "18f", 0.0194, 0.233, 0.4007], ["F", "18f", 0.0534, 0.1802, 0.8841]], "relaxed_in": "r²SCAN", "starting_structure": "a calculated one from the Alexandria database"}, "values": {"band_gap_eV": 0.0, "gap_of_one_spin_eV": 2.3, "sizes_of_the_largest_moments_within_atomic_spheres_μB": {"Ag": 0.24, "Pd": 0.11, "F": 0.1}}, "ground_state": {"method": "r²SCAN", "program": "dft", "energy_above_hull_meV_per_atom": 3, "band_gap_eV": 0.0, "magnetic_order": "ferromagnetic"}, "notes_on_the_results": {"notes": ["It is a half-metal in HSE06: the majority spin has a gap of 2.30 eV, with the Fermi level about 1.0 eV above the gap's lower edge.", "In r²SCAN it is a half-metal too.", "The remaining notes are on the crystal's structure and ground state.", "The ground state's Fermi level lies about 0.3 eV below a gap of about 0.6 eV, with 2 holes between them for every 19 atoms."]}, "run_times": {"this_property": ["HSE06 single point with band energies (19 atoms, 4×4×4 k-mesh, bands at 5 k-points, spin-polarised): 5.5 min on 16 vCPUs (AMD EPYC).", "PBEsol+U single point (19 atoms, 3×3×3 k-mesh, spin-polarised): 11 s on 4 vCPUs (AMD EPYC).", "HSE06 single point (19 atoms, 4×4×4 k-mesh, spin-polarised): 3.2 min on 16 vCPUs (AMD EPYC).", "Together these used 2.4 vCPU-hours."]}}